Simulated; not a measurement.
{"material": "P6/mmm BaAg₅(0001) on P6/mmm ThNi₂(10-11)", "family": "joints between two conductors", "design": {"substrate": "ThNi2", "film": "BaAg5", "fit": 1}, "method": "One abrupt interface between two stoichiometric slabs in vacuum, at 0 K, with the film strained to the substrate. Indices are on the axes of each space group's standard setting. Each crystal was relaxed beforehand in r²SCAN+rVV10 in VASP. The learned potential PET-MAD ranked its faces and endings, and with D3 chose the arrangement, and but for magnetic metals and some other magnets set the film's thinning and inner displacements and each slab's far face, which DFT holds as they are. r²SCAN+rVV10 in our DFT code (PAW, 480 eV, dipole correction) relaxed up to 6 Å on each side of the interface, and the same atoms of each slab alone, for up to three pairs of endings. The values are those of the pair with the highest work of separation less the cost of its two cuts, which is the potential's less what the bare slabs gain in DFT.", "check_against_measurements": {"summary": "The works were compared with published values for 30 pairs. The 6 pairs of solid elements, whose values rest on estimated surface energies, were 0.27 J/m² off (root mean square), but the 24 of a metal on a carbide, nitride or boride, mostly measured as liquid drops and then raised by 28% (the median by which the solid metals' calculated surface energies exceed their liquids' measured surface tensions), were 1.3 J/m² too high on average, and their differences hardly beat predicting none (1.15 against 1.26 J/m²). The work functions of 41 faces, nearly all of elements, were 0.31 eV off, and 0.11 eV too low on average. Works between other compounds, and the distance, are unchecked. About a fifth of the library was added after this comparison: most of its magnets, ordered alloys and semimetals, every crystal of over 24 atoms, and those with Pr, Nd or a noble gas.", "properties": {"work of separation": {"bar": "missed, with an error in a change of 1.18 J/m², against a bar of 0.45 and 1.44 for predicting no change", "least_change_taken_as_resolved": "1.45 J/m²"}, "contact potential": {"bar": "missed, with an error in a change of 0.41 eV, against a bar of 0.30 and 0.82 for predicting no change", "least_change_taken_as_resolved": "0.45 eV"}}}, "warnings": ["Nothing tests how far the two crystals would react in time, or whether this interface could be grown. Other faces, endings or oxygen contents can give very different values."], "substrate": {"formula": "ThNi2", "space_group": "P6/mmm", "lattice_lengths_A": [4.066, 4.066, 3.759], "face": "(10-11)", "cells_in_the_ending": 1, "outer_planes_before_relaxing": "Ni, Th at 0.4 Å, Ni at 0.9 Å, Ni at 2.6 Å", "on_the_relaxed_bare_face": "each element's outermost atom lies at a depth of 0.0 Å for Ni and 0.0 Å for Th", "bare_work_function_eV": 3.33}, "film": {"formula": "BaAg5", "space_group": "P6/mmm", "lattice_lengths_A": [5.825, 5.825, 4.541], "face": "(0001)", "cells_in_the_ending": 1, "outer_planes_before_relaxing": "Ag₃, BaAg₂ at 2.3 Å", "on_the_relaxed_bare_face": "each element's outermost atom lies at a depth of 0.0 Å for Ag and 2.0 Å for Ba", "note": "The lattice lengths are the unstrained crystal's, and the bare levels the strained film's.", "bare_work_function_eV": 4.07}, "fit": "4 cells of BaAg₅(0001) on 6 of ThNi₂(10-11), with [1-100] along [10-1-2], in 125.6 Å² and 162 atoms; the film is strained by +4.7% and +2.1% in the plane and −3.0% along its normal", "values": {"work_of_separation_J_per_m2": 2.13, "shortest_distance_across_A": 2.55, "contact_potential_eV": 0.74}, "standard_errors": {}, "definitions": {"work_of_separation_J_per_m2": "The energy to part the interface into two relaxed slabs, with the film still strained.", "shortest_distance_across_A": "The shortest distance between an atom of the substrate and one of the film.", "contact_potential_eV": "The film's work function less the substrate's, on the bare faces that join."}, "search": ["the learned potential PET-MAD, with D3's dispersion, relaxed 32 placings of 2 pairs of endings, and has a work of separation of 2.14 J/m² for this one", "ThNi₂ ends, before relaxing and in one cell of its face, in Ni, Th at 0.4 Å, Ni at 0.9 Å, Ni at 2.6 Å", "BaAg₅ ends, before relaxing and in one cell of its face, in Ag₃, BaAg₂ at 2.3 Å"], "other_endings": ["in the same DFT with BaAg₅ ending in BaAg₂, Ag₃ at 2.3 Å, which ranks 0.28 J/m² behind: contact potential −0.27 eV and work of separation 1.83 J/m², with a bare work function of 3.06 eV for BaAg₅ and Ag–Ni nearest across (its joined cell's furthest atom, of Ni, moved 0.57 Å)"], "bonding": "shortest distance across 2.55 Å (Ag–Ni, the film's atom first); contacts within 1.17 times their covalent radii and 0.7 Å of both atoms' shortest: Ag–Ni 20.7 per nm² at 2.55–3.03 Å, Ag–Th 7.2 per nm² at 2.90–3.27 Å", "structure": {"cell_A": [[0.0, 10.301, 0.0], [-12.197, 0.0, 0.0], [0.0, 0.0, 38.4]], "symbols": "Ni Th Ni Ni Th Ni Ni Th Ni Ni Th Ni Ni Th Ni Ni Th Ni Ni Th Ni Ni Th Ni Ni Th Ni Ni Th Ni Ni Th Ni Ni Th Ni Ni Th Ni Ni Th Ni Ni Th Ni Ni Th Ni Ni Th Ni Ni Th Ni Ni Th Ni Ni Th Ni Ni Th Ni Ni Th Ni Ni Th Ni Ni Th Ni Ni Th Ni Ni Th Ni Ni Th Ni Ni Th Ni Ni Th Ni Ni Th Ni Ba Ag Ag Ag Ag Ag Ba Ag Ag Ag Ag Ag Ba Ag Ag Ag Ag Ag Ba Ag Ag Ag Ag Ag Ba Ag Ag Ag Ag Ag Ba Ag Ag Ag Ag Ag Ba Ag Ag Ag Ag Ag Ba Ag Ag Ag Ag Ag Ba Ag Ag Ag Ag Ag Ba Ag Ag Ag Ag Ag Ba Ag Ag Ag Ag Ag Ba Ag Ag Ag Ag Ag", "substrate_atoms": 90, "positions_from_the_learned_potential_A": [[-8.11, 7.6, 7.41], [-6.07, 5.65, 7.44], [-6.08, 8.71, 7.82], [-8.1, 5.34, 9.38], [-8.12, 8.29, 10.04], [-6.07, 6.05, 10.38], [-6.1, 7.66, 12.08], [-8.13, 5.49, 12.51], [-8.13, 8.46, 12.93], [-8.14, 10.07, 14.65], [-6.17, 7.9, 15.06], [-8.15, 5.82, 15.71], [-8.13, 7.38, 17.51], [-10.23, 5.11, 17.55], [-5.93, 8.26, 17.89], [-6.08, 2.45, 7.41], [-4.04, 0.5, 7.44], [-4.05, 3.55, 7.82], [-6.07, 0.19, 9.38], [-6.08, 3.13, 10.04], [-4.04, 0.9, 10.38], [-4.07, 2.51, 12.08], [-6.1, 0.34, 12.51], [-6.1, 3.31, 12.93], [-6.24, 4.92, 14.63], [-4.06, 2.78, 15.09], [-6.09, 0.55, 15.45], [-6.02, 2.2, 17.11], [-8.15, 10.21, 17.63], [-4.21, 3.33, 18.14], [-4.05, 7.6, 7.41], [-2.01, 5.65, 7.44], [-2.02, 8.71, 7.82], [-4.04, 5.34, 9.38], [-4.05, 8.29, 10.04], [-2.0, 6.05, 10.38], [-2.03, 7.66, 12.08], [-4.07, 5.49, 12.51], [-4.07, 8.46, 12.93], [-3.99, 10.16, 14.59], [-2.04, 7.97, 14.97], [-4.15, 5.72, 15.32], [-3.98, 7.37, 16.96], [-6.08, 5.11, 17.56], [-2.05, 8.29, 17.95], [-2.02, 2.45, 7.41], [-12.17, 0.5, 7.44], [-12.18, 3.55, 7.82], [-2.0, 0.19, 9.38], [-2.02, 3.13, 10.04], [-12.17, 0.9, 10.38], [-0.0, 2.51, 12.08], [-2.03, 0.34, 12.51], [-2.03, 3.31, 12.93], [-2.03, 5.01, 14.54], [-0.04, 2.78, 15.09], [-2.05, 0.86, 15.67], [-2.06, 2.4, 17.61], [-4.05, 0.01, 17.45], [-12.11, 3.34, 18.13], [-12.18, 7.6, 7.41], [-10.14, 5.65, 7.44], [-10.15, 8.71, 7.82], [-12.17, 5.34, 9.38], [-12.18, 8.29, 10.04], [-10.13, 6.05, 10.38], [-10.16, 7.66, 12.08], [-12.2, 5.49, 12.51], [-12.2, 8.46, 12.93], [-0.1, 10.16, 14.59], [-10.12, 7.91, 15.06], [-12.13, 5.73, 15.34], [-0.09, 7.39, 16.97], [-2.05, 5.3, 17.37], [-10.33, 8.28, 17.89], [-10.15, 2.45, 7.41], [-8.11, 0.5, 7.44], [-8.12, 3.55, 7.82], [-10.13, 0.19, 9.38], [-10.15, 3.13, 10.04], [-8.1, 0.9, 10.38], [-8.13, 2.51, 12.08], [-10.16, 0.34, 12.51], [-10.16, 3.31, 12.93], [-10.05, 4.92, 14.63], [-8.15, 2.72, 15.08], [-10.19, 0.54, 15.45], [-10.3, 2.19, 17.1], [-0.06, 0.01, 17.46], [-8.16, 2.89, 17.89], [-5.11, 4.4, 30.99], [-5.11, 7.88, 30.9], [-8.16, 6.07, 30.89], [-3.58, 6.97, 28.71], [-8.16, 4.39, 28.68], [-6.64, 6.97, 28.71], [-5.11, 4.39, 26.48], [-5.11, 7.82, 26.48], [-8.16, 6.11, 26.48], [-3.53, 6.97, 24.23], [-8.16, 4.35, 24.26], [-6.6, 6.95, 24.31], [-5.06, 4.43, 21.85], [-5.07, 7.78, 22.08], [-8.16, 6.11, 22.18], [-3.83, 7.18, 19.59], [-8.16, 4.47, 19.96], [-6.78, 7.08, 19.97], [-11.21, 4.4, 30.99], [-11.21, 7.88, 30.9], [-2.06, 6.07, 30.89], [-9.68, 6.97, 28.71], [-2.06, 4.39, 28.68], [-0.54, 6.97, 28.71], [-11.21, 4.39, 26.48], [-11.21, 7.82, 26.48], [-2.06, 6.11, 26.48], [-9.72, 6.95, 24.31], [-2.07, 4.45, 24.21], [-0.6, 6.96, 24.22], [-11.26, 4.43, 21.84], [-11.24, 7.77, 22.08], [-2.06, 6.19, 21.77], [-9.53, 7.07, 19.97], [-2.08, 4.09, 19.98], [-0.27, 7.18, 19.59], [-8.16, 9.55, 30.99], [-8.16, 2.73, 30.9], [-11.21, 0.92, 30.89], [-6.63, 1.82, 28.71], [-11.21, 9.54, 28.68], [-9.68, 1.82, 28.71], [-8.16, 9.54, 26.48], [-8.16, 2.67, 26.48], [-11.21, 0.96, 26.48], [-6.66, 1.84, 24.3], [-11.23, 9.53, 24.26], [-9.67, 1.85, 24.3], [-8.16, 9.56, 22.2], [-8.16, 2.59, 21.99], [-11.16, 1.07, 22.13], [-6.43, 2.07, 19.71], [-10.78, 9.65, 20.06], [-9.9, 2.07, 19.71], [-2.06, 9.55, 30.99], [-2.06, 2.73, 30.9], [-5.11, 0.92, 30.89], [-0.53, 1.82, 28.71], [-5.11, 9.54, 28.68], [-3.59, 1.82, 28.71], [-2.06, 9.54, 26.48], [-2.06, 2.67, 26.48], [-5.11, 0.96, 26.48], [-0.49, 1.82, 24.34], [-5.09, 9.53, 24.26], [-3.63, 1.82, 24.34], [-2.06, 9.45, 21.78], [-2.05, 2.53, 22.24], [-5.18, 1.08, 22.14], [-0.6, 1.7, 20.0], [-5.54, 9.65, 20.06], [-3.54, 1.68, 20.01]], "relaxed_positions_A": [[-8.11, 7.6, 7.41], [-6.07, 5.65, 7.44], [-6.08, 8.71, 7.82], [-8.1, 5.34, 9.38], [-8.12, 8.29, 10.04], [-6.07, 6.05, 10.38], [-6.1, 7.66, 12.08], [-8.13, 5.49, 12.51], [-8.13, 8.46, 12.93], [-8.14, 10.08, 14.65], [-6.15, 7.93, 15.1], [-8.14, 5.83, 15.74], [-8.14, 7.41, 17.54], [-10.22, 5.13, 17.57], [-5.92, 8.29, 17.94], [-6.08, 2.45, 7.41], [-4.04, 0.5, 7.44], [-4.05, 3.55, 7.82], [-6.07, 0.19, 9.38], [-6.08, 3.13, 10.04], [-4.04, 0.9, 10.38], [-4.07, 2.51, 12.08], [-6.1, 0.34, 12.51], [-6.1, 3.31, 12.93], [-6.25, 4.93, 14.63], [-4.08, 2.8, 15.11], [-6.09, 0.56, 15.48], [-6.04, 2.22, 17.15], [-8.15, 10.23, 17.65], [-4.19, 3.37, 18.14], [-4.05, 7.6, 7.41], [-2.01, 5.65, 7.44], [-2.02, 8.71, 7.82], [-4.04, 5.34, 9.38], [-4.05, 8.29, 10.04], [-2.0, 6.05, 10.38], [-2.03, 7.66, 12.08], [-4.07, 5.49, 12.51], [-4.07, 8.46, 12.93], [-3.98, 10.17, 14.58], [-2.04, 7.98, 15.01], [-4.16, 5.74, 15.35], [-3.96, 7.38, 17.02], [-6.08, 5.13, 17.58], [-2.05, 8.33, 18.01], [-2.02, 2.45, 7.41], [-12.17, 0.5, 7.44], [-12.18, 3.55, 7.82], [-2.0, 0.19, 9.38], [-2.02, 3.13, 10.04], [-12.17, 0.9, 10.38], [0.0, 2.51, 12.08], [-2.03, 0.34, 12.51], [-2.03, 3.31, 12.93], [-2.04, 5.01, 14.54], [-0.01, 2.8, 15.11], [-2.05, 0.88, 15.69], [-2.06, 2.36, 17.67], [-4.02, 0.03, 17.47], [-12.12, 3.37, 18.13], [-12.18, 7.6, 7.41], [-10.14, 5.65, 7.44], [-10.15, 8.71, 7.82], [-12.17, 5.34, 9.38], [-12.18, 8.29, 10.04], [-10.13, 6.05, 10.38], [-10.16, 7.66, 12.08], [-12.2, 5.49, 12.51], [-12.2, 8.46, 12.93], [-0.11, 10.17, 14.58], [-10.14, 7.93, 15.1], [-12.12, 5.75, 15.36], [-0.13, 7.4, 17.02], [-2.04, 5.29, 17.38], [-10.36, 8.31, 17.94], [-10.15, 2.45, 7.41], [-8.11, 0.5, 7.44], [-8.12, 3.55, 7.82], [-10.13, 0.19, 9.38], [-10.15, 3.13, 10.04], [-8.1, 0.9, 10.38], [-8.13, 2.51, 12.08], [-10.16, 0.34, 12.51], [-10.16, 3.31, 12.93], [-10.04, 4.93, 14.63], [-8.14, 2.73, 15.12], [-10.19, 0.56, 15.48], [-10.27, 2.22, 17.15], [-0.08, 0.03, 17.48], [-8.15, 2.93, 17.97], [-5.11, 4.41, 31.03], [-5.11, 7.89, 30.94], [-8.16, 6.08, 30.93], [-3.58, 6.98, 28.74], [-8.16, 4.4, 28.72], [-6.63, 6.98, 28.75], [-5.11, 4.4, 26.52], [-5.11, 7.84, 26.52], [-8.16, 6.12, 26.52], [-3.53, 6.97, 24.27], [-8.16, 4.36, 24.31], [-6.6, 6.96, 24.34], [-5.06, 4.44, 21.87], [-5.07, 7.79, 22.13], [-8.16, 6.12, 22.23], [-3.85, 7.17, 19.64], [-8.15, 4.5, 20.02], [-6.78, 7.1, 20.03], [-11.21, 4.41, 31.03], [-11.2, 7.89, 30.94], [-2.06, 6.08, 30.93], [-9.68, 6.98, 28.74], [-2.06, 4.4, 28.72], [-0.54, 6.98, 28.75], [-11.21, 4.4, 26.52], [-11.21, 7.84, 26.52], [-2.06, 6.12, 26.52], [-9.72, 6.96, 24.34], [-2.06, 4.46, 24.26], [-0.59, 6.97, 24.27], [-11.26, 4.44, 21.86], [-11.24, 7.79, 22.13], [-2.06, 6.18, 21.89], [-9.53, 7.1, 20.02], [-2.08, 4.13, 20.03], [-0.26, 7.17, 19.64], [-8.16, 9.56, 31.03], [-8.15, 2.74, 30.94], [-11.21, 0.93, 30.93], [-6.63, 1.83, 28.74], [-11.21, 9.55, 28.72], [-9.68, 1.83, 28.75], [-8.16, 9.55, 26.52], [-8.16, 2.69, 26.52], [-11.21, 0.97, 26.52], [-6.66, 1.84, 24.32], [-11.22, 9.55, 24.31], [-9.66, 1.84, 24.32], [-8.16, 9.58, 22.16], [-8.16, 2.62, 22.05], [-11.19, 1.07, 22.18], [-6.4, 2.07, 19.75], [-10.82, 9.67, 20.1], [-9.92, 2.07, 19.75], [-2.06, 9.56, 31.03], [-2.06, 2.74, 30.94], [-5.11, 0.93, 30.93], [-0.53, 1.83, 28.74], [-5.11, 9.55, 28.72], [-3.58, 1.83, 28.75], [-2.06, 9.55, 26.52], [-2.06, 2.69, 26.52], [-5.11, 0.97, 26.52], [-0.49, 1.85, 24.38], [-5.1, 9.54, 24.31], [-3.63, 1.85, 24.38], [-2.06, 9.46, 21.78], [-2.06, 2.56, 22.28], [-5.13, 1.07, 22.18], [-0.61, 1.73, 20.03], [-5.49, 9.67, 20.1], [-3.51, 1.72, 20.04]], "largest_force_eV_per_A": 0.015}, "run_times": ["structure search with the learned potential PET-MAD and D3 (162 atoms): 442 s on 16 vCPUs (AMD EPYC).", "r²SCAN+rVV10 relaxation of a slab in our DFT code, 5 runs (72 to 162 atoms): 103 to 1,757 s each on 16 vCPUs (Intel Xeon).", "r²SCAN+rVV10 single point of a slab in our DFT code, 2 runs (162 atoms): 503 to 795 s each on 60 vCPUs (AMD EPYC).", "r²SCAN+rVV10 single point of a slab in our DFT code, 3 runs (72 to 90 atoms): 216 to 351 s each on 16 vCPUs (Intel Xeon)."]}